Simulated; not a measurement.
{"formula": "CuPd2PtO6", "space_group": "Cmmm", "property": "magnetic moments under pressure", "method": {"name": "r²SCAN, from cells of slightly less and more volume with the shape and atoms relaxed, at 0 K", "program": "dft", "known_error": "In our tests of r²SCAN on three strongly magnetic metals, the net moment's fall with pressure was within 12% of the measured one in two of them, but three times too small in YFe₂, and in 29 crystals whose d ln m/d ln V was 1 or more, another meta-GGA found no magnetic order in half, and typically differed by a factor of two in the rest."}, "notes": ["The values leave out spin–orbit coupling.", "The remaining notes are on the crystal's structure and ground state.", "r²SCAN binds monovalent Cu in oxides too weakly against divalent Cu and the metal, by about 0.1 eV for each Cu atom in our test against measurement. So it makes Cu₂O unstable against CuO and Cu, though the real one is stable.", "Without a U, r²SCAN can turn an insulating oxide or halide with moments into a metal.", "r²SCAN can give a metal moments that are too large, or that the real one lacks, and can choose the wrong order."], "caution": "The crystal's structure or ground state is in some doubt; see the notes after the results.", "structure": {"cell": {"a": 7.213, "b": 9.945, "c": 3.073}, "sites": [["Cu", "2a", 0, 0, 0], ["Pd", "4f", 0.25, 0.25, 0.5], ["Pt", "2b", 0.5, 0, 0], ["O", "4j", 0, 0.1435, 0.5], ["O", "8p", 0.204, 0.373, 0]], "relaxed_in": "r²SCAN", "starting_structure": "a calculated one from the Open Quantum Materials Database"}, "values": {"log_moment_slope_with_log_volume": 0.55, "hydrostatic_bulk_modulus_GPa": 199}, "ground_state": {"method": "r²SCAN", "program": "dft", "energy_above_hull_meV_per_atom": 28, "magnetic_order": "ferromagnetic", "kind_of_order_is_decided_in_this_method": false}, "notes_on_the_results": {"notes": ["With 2% less and more volume (steps of 0.02 in ln V), and the shape and atoms relaxed, in the same magnetic order, the pressure changes by +4.17 and −3.81 GPa, which is a bulk modulus of 199 GPa. Each 1% of volume changes a by 0.38%, b by 0.23% and c by 0.39%.", "The integral of the spin density's size, which is 0.11 μB per atom, changes by −0.95% when squeezed and by +1.26% when stretched, so d ln m/d ln V is 0.55. The net moment changes by −0.002 and +0.004 μB per formula unit.", "The remaining notes are on the crystal's structure and ground state.", "The magnetic order is undecided, since the lowest states are too close to rank with confidence."]}, "run_times": {"this_property": ["r²SCAN relaxation in a fixed cell, 6 runs (10 atoms, 784 k-points, spin-polarised): from 16 s (1 step) to 33 s (4 steps) on 16 vCPUs, summing to 2.4 min."]}}